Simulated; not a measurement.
{"formula": "BaGdAgSeS2", "space_group": "Cmcm", "property": "magnetic ground state among collinear orders", "method": {"name": "r²SCAN+rVV10", "program": "dft", "known_error": "On compounds whose moments are Gd's in our tests, it told rightly whether a magnet has a net moment or is an antiferromagnet in 74 of 88, and gave a net moment to 14 of the 68 antiferromagnets. Its competing phases and elements may have used any of our builds. Put on one zero, their energies agreed within 0.13 meV per atom in nine of ten, but about one magnetic run in fifty ended in another state."}, "notes": ["The moments are spins alone, and a site's is that within a sphere whose radius is about 0.4 of its atom's shortest bond.", "The gap in r²SCAN+rVV10 is typically 20 to 30% too narrow, by our tests."], "caution": "Some of these results are doubtful; see the notes after them.", "values": {"magnetic_order": "antiferromagnetic", "kind_of_order_is_decided_in_this_method": true, "net_moment_μB_per_formula_unit": 0.0, "site_moments_μB": {"Gd": [6.97, -6.97]}, "list_of_orders": [{"order": "the ground state's order (spins opposed in all of the Gd–Gd pairs at 4.16 Å, none at 5.30 Å and half at 7.25 Å)", "energy_meV_per_magnetic_atom": -0.9}, {"order": "spins opposed in all of the Gd–Gd pairs at 4.16 Å, all at 5.30 Å and half at 7.25 Å", "energy_meV_per_magnetic_atom": -0.9}, {"order": "spins opposed in all of the Gd–Gd pairs at 4.16 Å, half at 5.30 Å and half at 7.25 Å", "energy_meV_per_magnetic_atom": -0.8}, {"order": "spins opposed in none of the Gd–Gd pairs at 4.16 Å, all at 5.30 Å and none at 7.25 Å", "energy_meV_per_magnetic_atom": -0.4}, {"order": "parallel spins", "energy_meV_per_magnetic_atom": 0}]}, "structure": {"cell": {"a": 4.16, "b": 13.892, "c": 10.605}, "sites": [["Ag", "4c", 0, 0.4692, 0.25], ["Ba", "4c", 0, 0.7577, 0.25], ["Gd", "4a", 0, 0, 0], ["Se", "4c", 0, 0.0845, 0.25], ["S", "8f", 0, 0.3682, 0.0548]], "relaxed_in": "r²SCAN+rVV10", "starting_structure": "a calculated one from the Open Quantum Materials Database"}, "ground_state": {"method": "r²SCAN+rVV10", "program": "dft", "energy_above_hull_meV_per_atom": 27}, "notes_on_the_results": {"notes": ["By their coarse meshes of k-points, the list's energies can be several meV off.", "The lowest orders that were compared lie within 1 meV per magnetic atom of each other, so in this method the crystal would order only below about 10 K, if at all, unless other pairs of spins couple more strongly.", "Spins are opposed in all of the Gd–Gd pairs at 4.16 Å and in none at 5.30 Å. The spins form alternating (110) layers, 4.0 Å apart.", "This is the lowest state found from nine collinear starts. The list's distances and energies, per Gd, are from rougher runs with fewer k-points, on the structure relaxed from parallel spins. With the full k-points, and relaxed only where that promised a gain, this state lies 0.9 meV per Gd below parallel spins. Relaxing this order promised next to no gain, so its structure is the one to which the parallel start relaxed. The list leaves out further states, from −0.4 up."]}}